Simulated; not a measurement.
{"formula": "K2Li2PbO4", "space_group": "C2/m", "property": "spin–orbit splittings at the band edges", "method": {"name": "r²SCAN with spin–orbit coupling", "program": "dft", "known_error": "In our tests on 11 semiconductors with no atom heavier than tellurium, r²SCAN's split-off energies were typically 5% under the measured ones (in Carrier and Wei, arXiv:cond-mat/0403409), while its gaps are usually too narrow, and its spin splittings have had only one test against measurement (Sakano et al., arXiv:1205.3005)."}, "notes": ["The bands, and so the gap, were made self-consistent with spin–orbit coupling, with no atom moved.", "The crystal has an inversion, which with time reversal keeps every level twofold, so no band's spins are split.", "Coordinates of k are in the reciprocal axes of the conventional cell.", "The remaining notes are on the crystal's structure and ground state.", "The gap in r²SCAN is typically 20 to 30% too narrow, by our tests."], "values": {"r²SCAN_gap_without_the_coupling_eV": 2.17, "r²SCAN_gap_with_the_coupling_eV": 2.2, "valence_top_at": "zone-boundary point k = (1, 0, −0.5)", "conduction_bottom_at": "Γ", "valence_spin_splitting_meV": 0, "valence_spin_splitting_coefficient_α_eV_Å": 0, "conduction_spin_splitting_meV": 0, "conduction_spin_splitting_coefficient_α_eV_Å": 0}, "structure": {"cell": {"a": 12.142, "b": 3.377, "c": 6.301, "beta": 110.28}, "sites": [["K", "4i", 0.1382, 0, 0.5578], ["Li", "4i", 0.3175, 0, 0.0111], ["Pb", "2a", 0, 0, 0], ["O", "4i", 0.1913, 0, 0.1422], ["O", "4i", 0.4805, 0, 0.2211]], "relaxed_in": "r²SCAN", "starting_structure": "a calculated one from the Alexandria database"}, "ground_state": {"method": "r²SCAN", "program": "dft", "energy_above_hull_meV_per_atom": 0, "magnetic_order": "none"}, "notes_on_the_results": {"notes": ["Without the coupling, neither edge is a threefold level that lies clear of the other bands, so no split-off energy is given."]}, "run_times": {"this_property": ["r²SCAN+SOC single point with band energies (9 atoms, 80 k-points, with a search for the band edges over many further k-points): 8 s on 16 vCPUs (AMD EPYC)."]}}